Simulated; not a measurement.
{"formula": "C12H8F3N3O", "space_group": "P-1", "property": "spin–orbit splittings at the band edges", "method": {"name": "r²SCAN with spin–orbit coupling", "program": "dft", "known_error": "In our tests on 11 semiconductors with no atom heavier than tellurium, r²SCAN's split-off energies were typically 5% under the measured ones (in Carrier and Wei, arXiv:cond-mat/0403409), while its gaps are usually too narrow, and its spin splittings have had only one test against measurement (Sakano et al., arXiv:1205.3005)."}, "notes": ["The bands, and so the gap, were made self-consistent with spin–orbit coupling, with no atom moved.", "The crystal has an inversion, which with time reversal keeps every level twofold, so no band's spins are split.", "Coordinates of k are in the reciprocal axes of the conventional cell.", "The remaining notes are on the crystal's structure and ground state.", "In a crystal of molecules, the gap in r²SCAN+rVV10 was typically 35 to 45% narrower than by G₀W₀ in our tests."], "structure": {"cell": {"a": 5.845, "b": 7.312, "c": 13.097, "alpha": 79.22, "beta": 86.43, "gamma": 68.96}, "sites": [["C", "2i", 0.0092, 0.01, 0.2089], ["C", "2i", 0.0216, 0.5259, 0.2248], ["C", "2i", 0.0795, 0.908, 0.3089], ["C", "2i", 0.0984, 0.1164, 0.6187], ["C", "2i", 0.1771, 0.5928, 0.6396], ["C", "2i", 0.1789, 0.7047, 0.5319], ["C", "2i", 0.1964, 0.3938, 0.8324], ["C", "2i", 0.2366, 0.9092, 0.8198], ["C", "2i", 0.3078, 0.8117, 0.9296], ["C", "2i", 0.346, 0.0326, 0.6476], ["C", "2i", 0.3945, 0.5117, 0.6968], ["C", "2i", 0.4142, 0.93, 0.7472], ["H", "2i", 0.1485, 0.0224, 0.1525], ["H", "2i", 0.18, 0.2534, 0.4754], ["H", "2i", 0.1887, 0.544, 0.1916], ["H", "2i", 0.2016, 0.3136, 0.9112], ["H", "2i", 0.2706, 0.8436, 0.3301], ["H", "2i", 0.3935, 0.1357, 0.2319], ["H", "2i", 0.4835, 0.051, 0.5914], ["H", "2i", 0.4394, 0.4704, 0.3374], ["O", "2i", 0.3664, 0.7287, 0.4953], ["N", "2i", 0.0316, 0.4261, 0.3215], ["N", "2i", 0.0416, 0.2244, 0.5181], ["N", "2i", 0.405, 0.4117, 0.7936], ["F", "2i", 0.1655, 0.7087, 0.9731], ["F", "2i", 0.2865, 0.9479, 0.9908], ["F", "2i", 0.4579, 0.3137, 0.0614]], "relaxed_in": "r²SCAN+rVV10", "starting_structure": "a measured one from the Crystallography Open Database"}, "values": {"r²SCAN_gap_without_the_coupling_eV": 2.89, "r²SCAN_gap_with_the_coupling_eV": 2.89, "valence_top_at": "zone-boundary point k = (0, 0.5, 0.5)", "conduction_bottom_at": "zone-boundary point k = (0, 0, 0.5)", "valence_spin_splitting_meV": 0, "valence_spin_splitting_coefficient_α_eV_Å": 0, "conduction_spin_splitting_meV": 0, "conduction_spin_splitting_coefficient_α_eV_Å": 0}, "ground_state": {"method": "r²SCAN+rVV10", "program": "dft", "energy_above_hull_meV_per_atom": 288, "magnetic_order": "none"}, "notes_on_the_results": {"notes": ["Without the coupling, neither edge is a threefold level that lies clear of the other bands, so no split-off energy is given.", "The remaining notes are on the crystal's structure and ground state.", "Its volume ends 5% smaller than in the measured structure from which it began. The calculation leaves out thermal and zero-point expansion."]}, "run_times": {"this_property": ["r²SCAN single point, 2 runs (54 atoms): 13 s (24 k-points) and 32 s (96 k-points) on 16 vCPUs (Intel Xeon).", "r²SCAN single point with band energies, 2 runs (54 atoms, 24 k-points): 17 s (bands at 30 k-points) and 41 s (bands at 87 k-points) on 16 vCPUs (Intel Xeon).", "r²SCAN+SOC single point with band energies (54 atoms, 24 k-points, with a search for the band edges over many further k-points): 18 s on 16 vCPUs (AMD EPYC).", "Together these used 32 vCPU-minutes."]}}